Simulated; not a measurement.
{"formula": "NdIr2", "space_group": "Fd-3m", "property": "Bader charges", "method": {"name": "r²SCAN, with Bader's analysis of the density", "program": "our DFT code", "known_error": "In our tests on ten compounds of lanthanides with 4f in the core, our DFT code's charge on the lanthanide was 0.03 to 0.08 e higher than VASP's, and no other element's differed by more."}, "notes": ["A Bader charge is not an oxidation state: in a salt it's usually smaller, and in an alloy it also counts how the atoms share the space.", "Our own script averages the atoms' charges, and gives any maximum of the density on a bond between two like atoms of a non-metal or metalloid to those atoms.", "Electrons between the atoms, as in an electride, count as an atom's unless the density has a maximum there.", "The values leave out spin–orbit coupling.", "The remaining notes are on the crystal's structure and ground state.", "Nd is calculated as trivalent, with its 4f electrons held in the core, so their moment and levels are left out. Its PAW file is pslibrary's, regenerated with an added f projector that was set by agreement with VASP.", "The ground state's values with spin–orbit coupling are our DFT code's without it, plus the changes that VASP finds in r²SCAN, since our DFT code can't add it with our PAW files that hold 4f electrons in the core."], "values": {"mean_charges_e": {"Nd": 1.56, "Ir": -0.78}, "mean_basin_volumes_Å3": {"Nd": 17.2, "Ir": 19.4}}, "structure": {"origin_choice": 2, "cell": {"a": 7.648}, "sites": [["Nd", "8a", 0.125, 0.125, 0.125], ["Ir", "16d", 0.5, 0.5, 0.5]], "relaxed_in": "r²SCAN", "starting_structure": "a measured one from the Crystallography Open Database"}, "ground_state": {"method": "r²SCAN", "program": "our DFT code", "energy_above_hull_meV_per_atom": 0, "magnetic_order_without_4f_moments": "none"}, "notes_on_the_results": {"notes": ["The remaining notes are on the crystal's structure and ground state.", "Spin–orbit coupling takes the ground state's density of states at the Fermi level from 0.40 to 0.54 per eV per atom."]}, "run_times": {"this_property": ["Our DFT code, r²SCAN single point with Bader charges (6 atoms, 9×9×9 k-mesh): 15 s on 4 vCPUs (AMD EPYC)."]}}